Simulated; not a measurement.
{"formula": "RaTi(BO3)2", "space_group": "R-3m", "property": "relaxed structure and formation energy", "method": {"name": "r²SCAN", "program": "dft", "known_error": "On oxides and halides in our tests, it missed measured formation enthalpies by 0.07 eV per atom and volumes by 1% on average."}, "notes": ["A learned potential took the relaxation's first steps, and DFT finished it. No distortion of lower symmetry was looked for, except any that an order of spins or orbitals brings, so the crystal may be unstable against one.", "The values with spin–orbit coupling rest on a further run, with no atom moved. All the others leave it out.", "The hull is built from a list of measured and predicted phases of these elements, in the same method. Most of those were relaxed by a learned potential and then loosely by DFT, which in a few left the potential's cell as it was.", "In our tests the cohesive energies of 22 transition metals missed by 0.4 eV per atom on average, and a compound carries its elements' errors in proportion.", "Nearly all the compounds of Ra from which the hull is built are copies of like elements' compounds, so a missing competing phase is likelier than usual.", "Radium has no stable isotope, so this crystal is radioactive.", "The gap in r²SCAN is typically 20 to 30% too narrow, by our tests."], "caution": "Some of these results are doubtful; see the notes after them.", "structure": {"cell": {"a": 5.093, "c": 16.492}, "sites": [["Ra", "3a", 0, 0, 0], ["Ti", "3b", 0, 0, 0.5], ["B", "6c", 0, 0, 0.2336], ["O", "18h", 0.1552, 0.8448, 0.2366]], "relaxed_in": "r²SCAN", "before_relaxation": {"source": "a guess, made by putting other elements into another crystal's structure, with its cell estimated from like compounds, by learned potentials and a fit to DFT's volumes", "space_group": "R-3", "cell": {"a": 5.097, "c": 16.889}, "sites": [["Ra", "3a", 0, 0, 0], ["Ti", "3b", 0, 0, 0.5], ["B", "6c", 0, 0, 0.2322], ["O", "18f", 0.0232, 0.4897, 0.9013]]}}, "values": {"formation_energy_eV_per_atom": -3.029, "energy_above_hull_meV_per_atom": 0, "cohesive_energy_eV_per_atom": 6.59, "band_gap_eV": 2.57, "gap_is_direct": true, "least_direct_gap_eV": 2.57, "density_g_per_cm3": 5.27, "volume_Å3_per_atom": 12.35, "magnetic_order": "none", "formation_energy_with_spin_orbit_eV_per_atom": -3.027, "band_gap_with_spin_orbit_eV": 2.57, "least_direct_gap_with_spin_orbit_eV": 2.57, "dimensions_of_bonding": 3, "is_polar": false, "nearest_neighbours_Å": {"B–O": 1.37, "Ti–O": 1.95, "Ra–O": 3.01}, "neighbours": {"Ra": "12 O at 3.01 Å", "Ti": "6 O at 1.95 Å [TiO₆ octahedron]", "B": "3 O at 1.37 Å", "O": "1 B at 1.37 Å, 1 Ti at 1.95 Å (B–O–Ti 142°) and 2 Ra at 3.01 Å"}, "lowest_mixture_of_other_formulas": [{"formula": "Ra4Ti13O30", "space_group": "Cmce", "share_of_atoms": 0.361, "formation_energy_eV_per_atom": -3.361, "structure_is_by_analogy": true}, {"formula": "RaB2O4", "space_group": "R-3c", "share_of_atoms": 0.341, "formation_energy_eV_per_atom": -2.853, "structure_is_by_analogy": true}, {"formula": "Ra2B10O17", "space_group": "P-1", "share_of_atoms": 0.297, "formation_energy_eV_per_atom": -2.749, "structure_is_by_analogy": true}], "energy_above_that_mixture_meV_per_atom": -23}, "notes_on_the_results": {"notes": ["The crystal's relaxation began in space group R-3 with 10 atoms in the primitive cell, and ended within 0.03 Å of the higher symmetry of space group R-3m.", "Through its 12 O, Ra shares edges with 6 Ra, 6 Ti and 6 B. Through its 6 O, Ti shares edges with 6 Ra, and corners with 6 B. Through its 3 O, B shares edges with 3 Ra, and corners with 3 Ti.", "The formation energy is relative to bcc Ra, ω-Ti (lower in r²SCAN than its usual form), α-rhombohedral B and O₂ molecules.", "Another structure of this formula, one built by analogy with a form of BaTiB₂O₆, in space group R-3, is level with the crystal, and has nearly the same volume.", "No moments survive from a start with parallel spins.", "The band gap is direct, at Γ."]}, "run_times": {"relaxation_and_ground_state": ["The learned potential PET-MAD, first guess at the structure, which DFT may not use (10 atoms): 13 s on 4 vCPUs (AMD EPYC).", "r²SCAN single point, 2 runs (10 atoms): 13 s (4×4×4 k-mesh) and 17 s (81 k-points, spin-polarised) on 4 vCPUs (Intel Xeon).", "r²SCAN relaxation (10 atoms, 81 k-points, 15 steps): 60 s on 4 vCPUs (Intel Xeon).", "r²SCAN relaxation (10 atoms, 320 k-points, 2 steps): 4 s on 16 vCPUs (AMD EPYC).", "r²SCAN single point with band energies, 2 runs (10 atoms, 81 k-points): 6 s (bands at 3 k-points) and 11 s (bands at 90 k-points) on 4 vCPUs (Intel Xeon).", "r²SCAN+SOC single point with band energies (10 atoms, 4×4×4 k-mesh, bands at 6 k-points): 32 s on 4 vCPUs (Intel Xeon).", "Together these used 11 vCPU-minutes."]}}